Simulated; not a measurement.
{"formula": "Bi3GaO6", "space_group": "Cmc2_1", "property": "lattice thermal conductivity", "of": {"temperature_K": 300}, "method": {"name": "harmonic phonons by finite displacements in r²SCAN", "program": "Our DFT code for the forces and phonopy 4.13 for the interpolation, with our own scripts for the force constants and sums", "known_error": "In our tests of r²SCAN, 11 of 136 crystals with a measured structure had an imaginary mode, and in 7 crystals whose lowest mode was at 20i to 73i cm⁻¹, VASP's lay within 9 cm⁻¹ of it."}, "notes": ["The vibrations are calculated without spin–orbit coupling, which can shift them with such heavy atoms.", "The remaining notes are on the crystal's structure and ground state.", "With spin–orbit coupling a gap in r²SCAN is usually too narrow, so it needn't be nearer the real one than the gap without."], "caution": "Some of these results are doubtful; see the notes after them.", "structure": {"cell": {"a": 9.516, "b": 11.87, "c": 5.447}, "sites": [["Bi", "4a", 0, 0.1005, 0], ["Bi", "8b", 0.1917, 0.3828, -0.0135], ["Ga", "4a", 0, 0.3047, 0.5409], ["O", "4a", 0, 0.276, 0.2131], ["O", "4a", 0, 0.4395, 0.7151], ["O", "8b", 0.1494, 0.0334, 0.2598], ["O", "8b", 0.1634, 0.2492, 0.6943]], "relaxed_in": "r²SCAN", "starting_structure": "a calculated one from the Alexandria database"}, "values": {"conductivity_W_per_m_K": null}, "ground_state": {"method": "r²SCAN", "program": "our DFT code", "energy_above_hull_meV_per_atom": 58, "magnetic_order": "none"}, "notes_on_the_results": {"notes": ["No conductivity was calculated, since the Boltzmann equation needs every phonon to be real.", "There are imaginary modes at 2 of the 6 wavevectors that were calculated. The lowest calculated mode is 93i cm⁻¹ at Γ. It has 71% of its kinetic energy on O and 23% on Bi. O moves furthest. So the crystal would distort at 0 K, unless zero-point motion prevents it. Heat can make such a structure stable, which harmonic phonons can't show.", "The remaining notes are on the crystal's structure and ground state.", "Without spin–orbit coupling, a wide gap in r²SCAN of an oxide of Bi is typically within about 10% of the measured edge of absorption."]}, "run_times": {"this_property": ["Our DFT code, r²SCAN single point (20 atoms, 64 k-points): 32 s on 4 vCPUs (AMD EPYC).", "Our DFT code, r²SCAN single point, 145 runs: from 11 s (20 atoms, 64 k-points) to 76 s (40 atoms, 32 k-points) on 16 vCPUs (AMD EPYC), summing to 96 min.", "Our DFT code, r²SCAN DFPT permittivity and Born charges with their ground state (20 atoms, 32 k-points, further k-points of its own for the field's response): 92 s on 4 vCPUs (Intel Xeon 6975P-C).", "phonopy, phonon spectrum and thermal properties from given force constants (20 atoms): 4 s on 4 vCPUs (AMD EPYC).", "phonopy, phonon density of states from given force constants (20 atoms): 2 s on 4 vCPUs (AMD EPYC).", "Together these used 26 vCPU-hours."]}}